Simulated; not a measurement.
{"formula": "BiCrPoO6", "space_group": "P-31c", "property": "magnetic ground state among collinear orders", "method": {"name": "r²SCAN", "program": "dft", "known_error": "On insulators without a U in our tests, it told rightly whether a magnet has a net moment or is an antiferromagnet in 124 of 135, missed measured ordered moments by 0.4 μB on average, and gave an order to 9 of 22 that really have none."}, "notes": ["The moments are spins alone, and a site's is that within a sphere whose radius is about 0.4 of its atom's shortest bond.", "The values with spin–orbit coupling rest on a further run, with no atom moved and the spins started along c. All the others leave it out.", "Nearly all the compounds of Po from which the hull is built are copies of like elements' compounds, so a missing competing phase is likelier than usual.", "Without spin–orbit coupling, the gap in r²SCAN of a compound of Pb, Bi or Po can be far wider than the real one, as it is in PbTe and Bi₂Te₃."], "caution": "Some of these results are doubtful; see the notes after them.", "values": {"magnetic_order": "antiferromagnetic", "kind_of_order_is_decided_in_this_method": true, "net_moment_μB_per_formula_unit": 0.0, "site_moments_μB": {"Cr": [2.06, -2.06], "O": [0.03, -0.03]}, "with_spin_orbit": {"sizes_of_spin_moments_μB": {"Cr": 2.07}}, "without_it_on_the_same_k_points": {"sizes_of_spin_moments_μB": {"Cr": 2.06}}, "list_of_orders": [{"order": "the ground state's order (spins opposed in 2/3 of the Cr–Cr pairs at 5.31 Å and half at 5.84 Å)", "energy_meV_per_magnetic_atom": -73}, {"order": "spins opposed in 2/3 of the Cr–Cr pairs at 5.31 Å and 2/3 at 5.84 Å", "energy_meV_per_magnetic_atom": -72}, {"order": "spins opposed in 2/3 of the Cr–Cr pairs at 5.31 Å and 1/3 at 5.84 Å", "energy_meV_per_magnetic_atom": -72}, {"order": "spins opposed in none of the Cr–Cr pairs at 5.31 Å and all at 5.84 Å", "energy_meV_per_magnetic_atom": -0.1}, {"order": "parallel spins", "energy_meV_per_magnetic_atom": 0}]}, "structure": {"cell": {"a": 5.32, "c": 9.877}, "sites": [["Bi", "2b", 0, 0, 0], ["Cr", "2c", "1/3", "2/3", 0.25], ["Po", "2d", "2/3", "1/3", 0.25], ["O", "12i", -0.0209, 0.3531, 0.6392]], "relaxed_in": "r²SCAN", "starting_structure": "a guess, made by putting other elements into another crystal's structure, with its cell estimated from like compounds, by learned potentials and a fit to DFT's volumes"}, "ground_state": {"method": "r²SCAN", "program": "dft", "energy_above_hull_meV_per_atom": 146}, "notes_on_the_results": {"notes": ["By their coarse meshes of k-points, the list's energies can be several meV off.", "Spins are opposed in 2/3 of the Cr–Cr pairs at 5.32 Å and in half at 5.82 Å.", "This is the lowest state found from seven collinear starts. The list's distances and energies, per Cr, are from rougher runs with fewer k-points, on the structure relaxed from parallel spins. With the two compared states relaxed and with the full k-points, this state lies 96 meV per Cr below parallel spins. The list leaves out further states, from +0.1 up. In the list, the state at 0 is a metal.", "By our own fit to the orders' energies, the Cr–Cr pairs at 5.31 Å favour opposed spins, yet this order has 1/3 of them parallel. So a non-collinear order, which this search leaves out, is likely to be lower.", "In its magnetic order, a distortion shifts atoms by up to 0.01 Å, which is averaged out in the structure that is given.", "The ground state's band edges weren't searched for again with spin–orbit coupling, so its gap with that may be too wide."]}}